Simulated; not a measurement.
{"formula": "Ba8Cr3N8", "space_group": "C2/m", "property": "altermagnetism and spin splitting", "method": {"name": "r²SCAN", "program": "dft", "known_error": "Its classing of a given order agreed with a second analysis for all 137 antiferromagnets in our tests, so it is as sure as the calculated order and structure."}, "notes": ["The remaining notes are on the crystal's structure and ground state.", "r²SCAN can choose the wrong magnetic order, or give one to a crystal that really has none.", "r²SCAN puts the magnetic metals Cr, Fe and Co too low in energy beside many of their compounds, so this crystal's energy above the hull may be too high."], "caution": "The crystal's structure or ground state is in some doubt; see the notes after the results.", "structure": {"cell": {"a": 20.214, "b": 5.61, "c": 8, "beta": 106.86}, "sites": [["Ba", "4i", 0.0989, 0, 0.4446], ["Ba", "4i", 0.1675, 0, 0.9664], ["Ba", "4i", 0.2995, 0, 0.6988], ["Ba", "4i", 0.4687, 0, 0.2273], ["Cr", "2a", 0, 0, 0], ["Cr", "4i", 0.3132, 0, 0.2994], ["N", "4i", 0.023, 0, 0.8025], ["N", "4i", 0.233, 0, 0.3332], ["N", "4i", 0.3192, 0, 0.0918], ["N", "4i", 0.387, 0, 0.4745]], "relaxed_in": "r²SCAN", "starting_structure": "a guess, made by putting other elements into a known structure and scaling its cell"}, "values": {"is_altermagnet": false, "largest_spin_moment_within_a_sphere_μB": 1.46}, "ground_state": {"method": "r²SCAN", "program": "dft", "energy_above_hull_meV_per_atom": 83, "magnetic_order": "antiferromagnetic"}, "notes_on_the_results": {"notes": ["In the calculated order, spins are opposed in all of the Cr1–Cr1 pairs at 5.61 Å and in all at 8.00 Å. An element's sites are numbered as they come in the structure. The real crystal's pattern can be another.", "It isn't an altermagnet, since a translation takes one spin's atoms to the other's, which makes the two spins' bands the same at every k-point. None of the orders that were searched is one.", "The remaining notes are on the crystal's structure and ground state.", "In its magnetic order, a distortion strains the crystal by up to 0.5% and shifts atoms by up to 0.03 Å, which is averaged out in the structure that is given.", "Calculated moments can open a gap as narrow as this crystal's in one that is really a metal, as r²SCAN's do in TaSe₂, though a real gap may also be wider."]}}